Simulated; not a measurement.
{"material": "amorphous SiO₂/largely crystalline HfO₂ with an oxide layer of Al, at 10.9×10¹⁴ cations/cm²", "family": "thinner and thicker dipole layers between amorphous silica and largely crystalline hafnia", "design": {"dopant": "Al", "codopant": null, "share": 50, "cations": 12}, "added_cations_1e14_per_cm2": {"Al": 10.88}, "method": "Learned potentials made this structure. NEP89 quenched the two films, and PET-MAD relaxed them, and then, with every mass set to 25 u, melted the middle of the stack at 5000 K, held it at 3200 K for 4.5 ps, cooled it to 1400 K in 9 ps and then to 100 K, and relaxed it. r²SCAN at 500 eV (PAW, Γ point, dipole correction) then relaxed it for up to 12 steps, towards 0.12 eV/Å. Atoms tagged 0 stayed where the potentials put them, and those tagged 2 moved as one body. The undoped stacks' and crystalline oxides' values were calculated beforehand in the DFT code, with the same PAW files. A threshold shift is the vacuum step of a blank, which is the same stack with a layer of HfO₂, less this stack's. The blank's layer has as many cations as this one. What HSE06 adds to the blank is taken from a blank with eight. No cell was tested for whether bonds still join the silica to the hafnia.", "check_against_measurements": "At this dose the method failed its check. With La, Al and Y, mean shifts from the blank were 0.37 V off, where predicting no shift gives 0.29, though the three came out in the measured order. From the stack with no layer, which wasn't the check's zero, they were 0.20 V off. The measured values were interpolated or scaled from other doses, and the other elements and quantities are unchecked at this one. Measured with Al alone, in other stacks: +40 mV for each 10¹⁴/cm² (Suarez-Segovia et al., IEEE Electron Device Letters), and +0.12 V for 0.56 nm of its oxide (Zheng et al., IEEE Transactions on Electron Devices, 2022).", "limits": "There is no silicon channel, gate metal or fixed charge, and the layer was put at the interface by hand. The potentials have no explicit long-range electrostatics. PET-MAD's energies favour large dipoles more than r²SCAN's do, so it probably exaggerates differences between layers. The slab's free faces can set its gap. The melt's height is fixed by an assumed volume for each oxide, which the added thickness mostly repeats.", "note": "This is one small glass. Its step scatters from glass to glass by 0.6 to 1.2 V, depending on the layer, so only the mean of many is a prediction. A state's shares are as the DFT code divides it among the atoms, and another division would give other shares.", "zero_of_the_shifts": "The blank only adds HfO₂ to HfO₂, which should shift nothing, yet its vacuum step lies 0.41 ± 0.05 V from that of the stack with no layer, for an unknown cause. So the zero of these shifts is unsure by about that much, and those from the blank were mostly more negative than the measured ones.", "threshold_shift_of_all_cells_V": {"mean": 0.295, "standard_error": 0.088, "cells": 125, "mean_from_the_stack_with_no_layer": 0.718}, "r2SCAN": {"vacuum_step_hafnia_less_silica_eV": -2.561, "slab_gap_eV": 3.801, "highest_filled_state_shares": {"O": 0.96, "Si": 0.04, "Hf": 0.0, "Al": 0.0}, "lowest_empty_state_shares": {"O": 0.4, "Si": 0.0, "Hf": 0.6, "Al": 0.0}, "threshold_shift_V": 1.504, "largest_force_left_eV_per_angstrom": 0.107, "dopants": {"Al": {"effective_coordination_number": 3.97, "oxygen_bond_angstrom": 1.779, "share_of_its_oxygens_on_Si": 0.27, "share_of_its_oxygens_on_Hf": 0.47}}, "Si_O_Si_bridges": 44, "oxygens_on_one_Si": 8, "O_O_bonds": 0}, "structure_from_the_learned_potentials": {"cell_angstrom": [10.5, 10.5, 29.0], "elements": "O Si O O Si O O O Si O O O Si Si O O Si O O Si Si Si O O O O O O O Si Si O O Si O Si Si O Si O O O O O O O Si O O Si O Si O Si O Si O O O Si O O O Si O O Si Si O O O O O O Hf O O Hf O Hf O Hf O O Hf O O O O O O Hf O O Hf Hf O O Hf O Hf O O O O O O Hf Hf Hf O Hf O Hf Hf O Hf O O O O Hf O O O Hf Hf O O Hf O O O Hf O O Hf O O O Hf O O O Al O O O O Al Al O O O O Al O O Al O O O Al Al O O Al Al Al O O Al Al O", "tags": "111010011110011110000000011011011100110100001000111110100110100100001011222122221211212122112121111122112111112221121122112212211222121112221221111111111111111111111111111111", "positions_angstrom": [[9.28, 6.628, 12.004], [0.622, 9.566, 11.199], [5.981, 6.175, 9.017], [5.727, 4.44, 7.193], [3.577, 8.948, 10.92], [9.86, 3.636, 5.793], [4.069, 10.345, 7.531], [7.713, 7.997, 10.441], [1.71, 1.314, 12.831], [6.816, 3.759, 9.444], [8.054, 9.065, 12.852], [3.89, 1.062, 5.189], [5.192, 7.603, 5.977], [6.422, 2.694, 12.209], [1.148, 4.341, 9.82], [3.184, 5.779, 9.018], [1.56, 5.814, 9.19], [2.062, 2.992, 5.542], [9.553, 6.292, 5.951], [6.739, 4.906, 8.35], [4.602, 10.347, 5.986], [10.162, 10.208, 6.419], [0.714, 2.523, 7.729], [4.682, 3.587, 5.105], [3.867, 2.398, 7.448], [0.582, 0.382, 12.146], [3.17, 0.661, 12.645], [0.279, 1.008, 5.621], [8.662, 1.965, 8.776], [8.619, 8.728, 9.289], [3.622, 2.554, 5.828], [0.558, 8.403, 12.309], [4.918, 2.346, 11.695], [8.047, 7.689, 12.018], [6.201, 0.14, 6.154], [4.479, 6.776, 8.821], [0.408, 6.839, 11.96], [0.292, 1.959, 10.212], [4.22, 1.172, 8.473], [3.335, 1.396, 9.807], [7.399, 4.626, 5.217], [4.439, 8.884, 5.279], [8.222, 4.952, 7.664], [5.248, 6.187, 5.182], [5.852, 1.398, 8.886], [1.017, 6.368, 7.658], [5.783, 4.693, 5.6], [9.318, 7.638, 8.286], [0.982, 6.745, 10.403], [0.79, 3.291, 11.026], [4.687, 10.158, 10.945], [4.022, 1.099, 11.299], [2.071, 9.455, 10.42], [8.778, 4.847, 6.117], [6.675, 2.023, 13.636], [7.301, 9.563, 6.656], [8.658, 9.953, 5.878], [2.021, 2.662, 11.917], [3.425, 8.36, 12.368], [10.303, 7.266, 7.042], [7.38, 1.971, 11.093], [10.142, 0.188, 7.973], [4.367, 7.405, 7.347], [7.198, 2.177, 9.486], [7.586, 9.566, 8.259], [0.325, 8.695, 6.388], [10.347, 1.604, 8.74], [0.586, 2.57, 6.114], [10.433, 3.801, 12.309], [6.732, 8.081, 6.254], [9.817, 9.469, 10.186], [4.256, 7.918, 9.901], [8.792, 9.349, 21.881], [5.293, 6.626, 22.08], [1.793, 8.101, 23.466], [7.098, 7.959, 19.871], [3.534, 1.705, 23.89], [0.039, 0.264, 22.36], [5.286, 4.097, 21.883], [0.039, 5.513, 22.367], [7.02, 4.748, 20.179], [5.295, 8.1, 23.47], [3.1, 5.306, 16.414], [10.31, 0.025, 20.236], [7.04, 0.262, 22.367], [0.158, 7.978, 20.066], [7.038, 1.702, 23.895], [4.799, 7.616, 17.348], [0.043, 9.396, 23.833], [1.79, 6.626, 22.078], [7.901, 3.489, 15.824], [8.861, 4.053, 19.763], [1.789, 1.377, 22.074], [5.694, 9.907, 17.95], [8.787, 2.849, 23.471], [1.963, 9.143, 19.75], [3.39, 2.68, 19.868], [3.605, 7.875, 19.738], [7.019, 0.914, 18.281], [5.19, 4.81, 18.033], [1.787, 2.848, 23.467], [7.046, 9.396, 23.843], [8.812, 0.616, 14.981], [8.383, 2.343, 18.855], [3.542, 6.956, 23.89], [6.913, 6.994, 13.118], [1.771, 5.434, 18.455], [5.165, 3.864, 19.834], [10.4, 1.364, 18.64], [3.66, 6.3, 18.17], [0.039, 1.701, 23.891], [3.54, 5.513, 22.365], [8.792, 6.627, 22.079], [3.36, 1.384, 18.195], [1.806, 3.928, 19.764], [8.789, 1.379, 22.077], [0.144, 6.608, 18.572], [9.306, 7.916, 17.897], [3.545, 9.398, 23.841], [0.044, 6.954, 23.894], [9.459, 4.843, 17.925], [8.822, 8.997, 19.761], [5.298, 9.347, 21.885], [5.29, 1.375, 22.081], [5.502, 2.249, 18.611], [8.794, 8.1, 23.467], [7.04, 5.512, 22.368], [10.45, 5.349, 20.256], [2.549, 3.964, 14.378], [3.54, 0.263, 22.364], [7.03, 4.144, 23.844], [1.796, 9.348, 21.88], [3.655, 10.445, 20.067], [5.287, 2.85, 23.469], [7.019, 0.036, 20.171], [0.116, 2.808, 19.991], [5.389, 8.941, 19.756], [8.781, 4.099, 21.886], [7.044, 6.952, 23.895], [1.787, 4.097, 21.884], [5.67, 3.415, 16.553], [0.032, 4.144, 23.84], [3.536, 4.148, 23.841], [10.123, 2.03, 16.725], [2.172, 3.698, 16.203], [1.169, 5.987, 13.077], [6.492, 1.509, 16.379], [4.404, 6.373, 13.737], [7.862, 8.563, 15.711], [5.977, 5.512, 13.424], [9.143, 9.174, 16.617], [1.218, 1.534, 14.362], [6.481, 4.306, 12.337], [0.328, 9.772, 16.125], [3.388, 10.198, 16.856], [9.509, 3.743, 16.477], [2.801, 8.224, 15.262], [0.407, 4.225, 15.505], [0.913, 4.391, 13.715], [3.644, 5.223, 20.162], [1.621, 0.274, 18.509], [8.817, 10.35, 18.031], [3.731, 5.177, 14.781], [10.449, 0.88, 15.353], [1.707, 7.997, 17.91], [1.762, 2.809, 17.878], [7.059, 8.608, 14.222], [3.9, 8.078, 13.952], [7.627, 1.846, 15.024], [5.434, 4.546, 14.94], [3.806, 2.647, 16.539], [1.972, 9.098, 16.468], [4.822, 9.139, 16.491], [5.348, 8.91, 14.753]]}, "structure_after_r2SCAN": {"cell_angstrom": [10.5, 10.5, 29.0], "elements": "O Si O O Si O O O Si O O O Si Si O O Si O O Si Si Si O O O O O O O Si Si O O Si O Si Si O Si O O O O O O O Si O O Si O Si O Si O Si O O O Si O O O Si O O Si Si O O O O O O Hf O O Hf O Hf O Hf O O Hf O O O O O O Hf O O Hf Hf O O Hf O Hf O O O O O O Hf Hf Hf O Hf O Hf Hf O Hf O O O O Hf O O O Hf Hf O O Hf O O O Hf O O Hf O O O Hf O O O Al O O O O Al Al O O O O Al O O Al O O O Al Al O O Al Al Al O O Al Al O", "tags": "111010011110011110000000011011011100110100001000111110100110100100001011222122221211212122112121111122112111112221121122112212211222121112221221111111111111111111111111111111", "positions_angstrom": [[9.374, 6.579, 11.876], [0.619, 9.581, 11.176], [5.975, 6.163, 9.037], [5.727, 4.44, 7.193], [3.55, 8.972, 10.862], [9.86, 3.636, 5.793], [4.069, 10.345, 7.531], [7.717, 7.934, 10.359], [1.815, 1.328, 12.76], [6.827, 3.73, 9.422], [8.117, 8.982, 12.734], [3.89, 1.062, 5.189], [5.192, 7.603, 5.977], [6.536, 2.59, 12.082], [1.137, 4.344, 9.766], [3.213, 5.745, 8.991], [1.595, 5.808, 9.144], [2.062, 2.992, 5.542], [9.553, 6.292, 5.951], [6.739, 4.906, 8.35], [4.602, 10.347, 5.986], [10.162, 10.208, 6.419], [0.714, 2.523, 7.729], [4.682, 3.587, 5.105], [3.867, 2.398, 7.448], [0.65, 0.382, 12.159], [3.274, 0.695, 12.599], [0.279, 1.008, 5.621], [8.678, 1.986, 8.684], [8.623, 8.734, 9.26], [3.622, 2.554, 5.828], [0.572, 8.408, 12.279], [5.005, 2.353, 11.59], [8.128, 7.611, 11.893], [6.201, 0.14, 6.154], [4.479, 6.776, 8.821], [0.49, 6.846, 11.896], [0.26, 1.939, 10.22], [4.22, 1.172, 8.473], [3.34, 1.397, 9.803], [7.399, 4.626, 5.217], [4.439, 8.884, 5.279], [8.222, 4.952, 7.664], [5.248, 6.187, 5.182], [5.855, 1.382, 8.847], [1.017, 6.368, 7.658], [5.783, 4.693, 5.6], [9.318, 7.638, 8.286], [1.098, 6.764, 10.372], [0.797, 3.289, 10.957], [4.712, 10.135, 10.884], [4.102, 1.096, 11.241], [2.054, 9.495, 10.371], [8.778, 4.847, 6.117], [6.699, 1.875, 13.505], [7.301, 9.563, 6.656], [8.658, 9.953, 5.878], [2.047, 2.663, 11.825], [3.36, 8.4, 12.317], [10.303, 7.266, 7.042], [7.456, 1.834, 10.977], [10.142, 0.188, 7.973], [4.367, 7.405, 7.347], [7.218, 2.15, 9.393], [7.586, 9.566, 8.259], [0.325, 8.695, 6.388], [10.347, 1.604, 8.74], [0.586, 2.57, 6.114], [10.457, 3.808, 12.242], [6.732, 8.081, 6.254], [9.798, 9.478, 10.195], [4.232, 7.905, 9.9], [8.934, 8.976, 21.55], [5.434, 6.254, 21.749], [1.935, 7.728, 23.135], [7.195, 7.655, 19.495], [3.676, 1.332, 23.559], [0.181, -0.109, 22.029], [5.427, 3.724, 21.552], [0.181, 5.14, 22.036], [7.167, 4.469, 19.879], [5.436, 7.727, 23.139], [3.258, 5.041, 16.178], [10.474, -0.34, 19.912], [7.182, -0.11, 22.036], [0.246, 7.626, 19.788], [7.18, 1.329, 23.564], [4.975, 7.469, 17.324], [0.184, 9.023, 23.502], [1.932, 6.253, 21.747], [8.057, 3.251, 15.542], [8.999, 3.75, 19.453], [1.931, 1.004, 21.743], [5.678, 9.776, 17.655], [8.928, 2.476, 23.14], [2.047, 8.856, 19.441], [3.55, 2.372, 19.533], [3.646, 7.54, 19.508], [7.157, 0.625, 17.987], [5.354, 4.543, 17.713], [1.928, 2.476, 23.136], [7.187, 9.023, 23.512], [8.997, 0.401, 14.64], [8.5, 2.035, 18.614], [3.684, 6.584, 23.559], [7.022, 6.874, 12.98], [1.921, 5.195, 18.198], [5.332, 3.571, 19.496], [10.514, 1.04, 18.363], [3.811, 5.991, 17.918], [0.18, 1.329, 23.56], [3.682, 5.14, 22.034], [8.933, 6.254, 21.748], [3.532, 1.107, 17.844], [1.956, 3.608, 19.416], [8.931, 1.007, 21.746], [0.268, 6.31, 18.276], [9.464, 7.638, 17.572], [3.686, 9.026, 23.51], [0.185, 6.581, 23.563], [9.57, 4.577, 17.646], [8.911, 8.663, 19.435], [5.439, 8.974, 21.554], [5.432, 1.003, 21.75], [5.672, 1.999, 18.271], [8.935, 7.727, 23.136], [7.181, 5.139, 22.037], [10.6, 5.009, 19.944], [2.68, 3.856, 14.092], [3.681, -0.11, 22.033], [7.172, 3.772, 23.513], [1.938, 8.975, 21.549], [3.79, 10.101, 19.749], [5.428, 2.478, 23.138], [7.176, -0.304, 19.844], [0.269, 2.494, 19.665], [5.442, 8.601, 19.357], [8.922, 3.726, 21.555], [7.186, 6.58, 23.564], [1.928, 3.725, 21.553], [5.837, 3.145, 16.21], [0.174, 3.772, 23.509], [3.677, 3.775, 23.51], [10.224, 1.794, 16.487], [2.334, 3.395, 15.863], [1.241, 6.006, 13.033], [6.698, 1.234, 16.099], [4.498, 6.182, 13.392], [7.895, 8.377, 15.556], [6.114, 5.38, 13.218], [9.286, 8.911, 16.329], [1.409, 1.498, 14.331], [6.734, 4.182, 12.21], [0.458, 9.516, 15.818], [3.435, 9.94, 16.504], [9.654, 3.506, 16.207], [3.042, 7.813, 15.168], [0.56, 4.054, 15.305], [1.019, 4.371, 13.562], [3.804, 4.903, 19.835], [1.774, 0.047, 18.231], [8.957, 10.069, 17.724], [3.858, 5.042, 14.537], [10.598, 0.667, 15.116], [1.79, 7.753, 17.627], [1.965, 2.568, 17.53], [7.129, 8.452, 14.059], [4.008, 7.851, 13.742], [7.806, 1.606, 14.754], [5.571, 4.46, 14.728], [3.988, 2.367, 16.168], [2.069, 8.8, 16.189], [4.866, 8.875, 16.256], [5.423, 8.693, 14.546]]}, "run_times": ["melt and quench of 2 cells with the learned potential PET-MAD, 64 runs (174 atoms): 3,056 to 6,190 s each on 4 vCPUs (AMD EPYC).", "r²SCAN relaxation, 128 runs (174 atoms): 103 to 1,002 s each on 16 vCPUs (AMD EPYC, Intel Xeon).", "HSE06 single point, 4 runs (174 atoms): 357 to 930 s each on 16 vCPUs (AMD EPYC, Intel Xeon)."]}